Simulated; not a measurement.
{"formula": "NaGd3Ti2Sb2O14", "space_group": "C2/m", "property": "magnetic ordering temperature, exchange couplings and magnons", "method": {"name": "r²SCAN fit to collinear orders' energies, with a classical Monte Carlo", "program": "The DFT code and UppASD 6.0.2", "known_error": "Our tests had too few crystals with such spins to give its error."}, "notes": ["These values belong to the calculated collinear order, which may well not be the real one, and another order would have others.", "The couplings are from the energies of collinear orders, with the relaxed crystal held. 15 runs were made, in cells of up to 44 atoms. The k-meshes have 24 to 48 points.", "The model leaves out anisotropy, which can hold a collinear order against a small gain.", "The Curie–Weiss temperature is much rougher than an ordering temperature, and can have the wrong sign where couplings compete.", "A coupling's neighbours are the number of such pairs that an atom of its first site has, on average.", "With the same couplings, quantum spins S would have mean-field and Curie–Weiss temperatures (S + 1)/S times as large as these classical ones.", "The model leaves out the spins' dipolar energy, which matters where they order at a few kelvin.", "An element's sites are numbered as they come in the structure.", "The values leave out spin–orbit coupling.", "The remaining notes are on the crystal's structure and ground state.", "The gap in r²SCAN is typically 20 to 30% too narrow, by our tests.", "r²SCAN can choose the wrong magnetic order, or give one to a crystal that really has none."], "caution": "Some of these results are doubtful; see the notes after them.", "values": {"curie_temperature_K": null, "mean_field_temperature_K": null, "curie_weiss_temperature_K": -12, "model_keeps_the_order": false, "magnon_bandwidth_meV": null, "mean_spins_with_what_they_induce_μB": {"Gd1": 7.0, "Gd2": 7.0}, "chief_couplings": [{"pair": "Gd1–Gd2", "distance_Å": 3.65, "neighbours": 4, "spins": "opposed", "J_meV": -0.8}, {"pair": "Gd1–Gd2", "distance_Å": 6.23, "neighbours": 4, "spins": "opposed", "J_meV": -0.01}, {"pair": "Gd2–Gd2", "distance_Å": 3.66, "neighbours": 2, "spins": "parallel", "J_meV": -0.68}]}, "structure": {"cell": {"a": 12.477, "b": 7.33, "c": 7.197, "beta": 124.6}, "sites": [["Na", "2a", 0, 0, 0], ["Gd", "2c", 0, 0, 0.5], ["Gd", "4e", 0.25, 0.25, 0], ["Ti", "2b", 0, 0.5, 0], ["Ti", "2d", 0, 0.5, 0.5], ["Sb", "4f", 0.25, 0.25, 0.5], ["O", "4i", 0.1305, 0, 0.8713], ["O", "4i", 0.1727, 0, 0.4278], ["O", "4i", 0.4291, 0, 0.1815], ["O", "8j", 0.1236, 0.2996, 0.5761], ["O", "8j", 0.1297, 0.3081, 0.1784]], "relaxed_in": "r²SCAN", "starting_structure": "a calculated one from the Alexandria database"}, "ground_state": {"method": "r²SCAN", "program": "dft", "energy_above_hull_meV_per_atom": 0, "magnetic_order": "ferrimagnetic", "kind_of_order_is_decided_in_this_method": false}, "notes_on_the_results": {"notes": ["They are fitted to E = −Σ J e·e over pairs of unit vectors, so a positive J favours parallel spins. There are 7 couplings, out to 7.2 Å, which take in those of longer bonds. Of the couplings, 4 are too small to tell from none, and taken as none. The fit has no separate term for one bond within that reach, at 7.20 Å, so its coupling is either missing or taken in by others. The fit misses the energies by 0.01 meV per spin, where those energies span 2.2 meV per spin.", "All of one atom's couplings add up to: Gd1 +3.23, Gd2 +0.25 meV. In such a sum each counts as positive where it favours this order. In the model, parallel spins lie 2.2 meV per spin above this order, with the structure held.", "Cooled in UppASD, the model ends in a spiral or canted state, 0.15 meV per spin below this order. That gain is 19.4% of the cooled state's energy. In that state the Gd1–Gd2 pairs at 3.65 Å that are opposed in this order have a mean cosine of −0.59, and the Gd2–Gd2 pairs at 3.66 Å that are parallel in this order have a mean cosine of −0.30.", "In a classical Monte Carlo (UppASD) the cooled state orders at 0.34 K, against 6.6 K in mean field. Since that state isn't the collinear order that was calculated, neither of its temperatures is given as a value. In one direction its order has next to no stiffness, since its layers or chains are hardly coupled or since couplings cancel, and a lone layer or chain of such spins never quite orders. So the Monte Carlo's figure is only an estimate: the temperature at which the order spreads across the finite sample that was simulated, or across one of its layers. Whether and where the real crystal orders would depend on its anisotropy and on quantum fluctuations, which are left out. In a ferrimagnet the Curie–Weiss temperature describes only the susceptibility far above the transition, and says little about the transition itself.", "The remaining notes are on the crystal's structure and ground state.", "The magnetic order is undecided, since the lowest states are too close to rank with confidence."]}, "run_times": {"this_property": ["r²SCAN single point, 15 runs (spin-polarised): from 5 s (22 atoms, 48 k-points) to 59 s (44 atoms, 24 k-points) on 16 vCPUs, summing to 6.5 min.", "UppASD, classical Heisenberg Monte Carlo temperature scan with the model's ground state (3 spins and 10 couplings per cell, supercells of some thousands of spins): 43 s on 16 vCPUs (AMD EPYC).", "Together these used 1.9 vCPU-hours."]}}